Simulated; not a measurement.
{"formula": "SrGe2O5", "space_group": "C2/c", "property": "surface energy and band edges", "of": {"face": "(1 0 0)", "termination": "O, with O at 0.59 Å and SrGe2O at 1.21 Å beneath it as cut"}, "method": {"name": "r²SCAN on a slab, with HSE06 for the band edges that are marked so", "program": "dft", "known_error": "In our tests on ten faces, ionisation energies were on average 0.4 eV off in HSE06 and 0.8 in r²SCAN, and up to 1.1 and 1.7 too low (MgO), and seven faces' affinities 0.3 and 0.4 eV off on average, and up to 0.9 and 1.2; the surface energy is untested."}, "notes": ["The band edges are the crystal's own, and leave out the face's states in the gap.", "The cut breaks 6.4 Ge–O (2.01 Å) and 6.4 Sr–O (2.48 Å) bonds per nm², for the two new faces together.", "The slab is bare and stoichiometric. A learned potential (PET-OMat) chose its cut and starting positions, from which r²SCAN relaxed it, with its middle held. A reconstruction may have been missed.", "The remaining notes are on the crystal's structure and ground state.", "The gap in r²SCAN is typically 20 to 30% too narrow, by our tests."], "caution": "Some of these results are doubtful; see the notes after them.", "values": {"surface_energy_J_per_m2": 0.46, "ionisation_energy_eV": 6.93, "electron_affinity_eV": 3.72, "ionisation_energy_hse06_eV": 7.75, "electron_affinity_hse06_eV": 3.41, "gap_at_face_eV": 2.97, "filled_surface_states_above_valence_top_eV": 0.24, "tensile_surface_stress_averaged_over_directions_N_per_m": 1.6, "outer_atoms_move_out_from_slab_middle_A": {"O": -0.16}}, "structure": {"cell": {"a": 6.701, "b": 8.995, "c": 6.923, "beta": 112.67}, "sites": [["Sr", "4e", 0, 0.3352, 0.25], ["Ge", "4a", 0, 0, 0], ["Ge", "4e", 0, 0.6918, 0.25], ["O", "4e", 0, 0.063, 0.25], ["O", "8f", 0.1008, 0.1963, 0.6], ["O", "8f", 0.1957, 0.4279, 0.9248]], "relaxed_in": "r²SCAN", "starting_structure": "a guess, made by putting other elements into another crystal's structure, and relaxing or resizing it with learned potentials", "slab": {"atoms": 96, "thickness_A": 18.6, "surface_cell": {"a": 6.92, "b": 9.0, "gamma": 90.0}}}, "ground_state": {"method": "r²SCAN", "program": "dft", "energy_above_hull_meV_per_atom": 11, "magnetic_order": "none"}, "notes_on_the_results": {"notes": ["The surface energy isn't converged with thickness: a thinner slab gives 0.52 J/m²."]}, "run_times": {"this_property": ["The learned potential PET-OMat, first guess at the structure, which DFT may not use (16 atoms): 14 s on 4 vCPUs (AMD EPYC).", "The learned potential PET-OMat, screening and relaxations of candidate slabs, 3 runs (at most 128 atoms): from 1.9 min (1 face) to 14 min (14 faces) on 16 vCPUs (AMD EPYC), summing to 19 min.", "r²SCAN relaxation in a fixed cell, 6 runs (cell with vacuum): from 14 s (32 atoms, 9 k-points, 6 steps) to 72 s (48 atoms, 9 k-points, 8 steps) on 16 vCPUs, summing to 4.1 min.", "r²SCAN single point, 8 runs (cell with vacuum): from 8 s (32 atoms, 12 k-points) to 34 s (96 atoms, 9 k-points) on 16 vCPUs, summing to 2.8 min.", "r²SCAN single point, 4 runs: from 14 s (16 atoms, 60 k-points) to 34 s (32 atoms, 6 k-points, cell with vacuum) on 4 vCPUs (Intel Xeon), summing to 87 s.", "r²SCAN single point with band energies, 3 runs (cell with vacuum): from 31 s (48 atoms, 12 k-points, bands at 29 k-points) to 2.6 min (96 atoms, 6 k-points, bands at 17 k-points) on 16 vCPUs, summing to 5.0 min.", "r²SCAN single point with band energies, 2 runs (16 atoms, bands at 1 k-point): 9 s (30 k-points) and 10 s (45 k-points) on 4 vCPUs (Intel Xeon).", "HSE06 single point with band energies (16 atoms, 30 k-points, bands at 1 k-point): 7 s on 16 vCPUs (AMD EPYC).", "HSE06 single point, 3 runs (cell with vacuum): from 43 s (64 atoms, 4 k-points) to 63 s (32 atoms, 6 k-points) on 16 vCPUs, summing to 2.8 min.", "Together these used 9.1 vCPU-hours.", "These runs were for 3 cuts of its faces together."]}}